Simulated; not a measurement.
{"material": "amorphous SiO₂/largely crystalline HfO₂ with an oxide layer of 50% Ce and 50% Gd", "family": "dipole layers between amorphous silica and largely crystalline hafnia", "design": {"dopant": "Ce", "codopant": "Gd", "share": 50}, "added_cations_1e14_per_cm2": {"Ce": 3.63, "Gd": 3.63}, "method": "Learned potentials made this structure. NEP89 quenched the two films, and PET-MAD relaxed them, and then, with every mass set to 25 u, melted the middle of the stack at 5000 K, held it at 3200 K for 4.5 ps, cooled it to 1400 K in 9 ps and then to 100 K, and relaxed it. r²SCAN in VASP at 420 eV (PAW, Γ point, dipole correction) then relaxed it for up to 12 steps, towards 0.12 eV/Å. Atoms tagged 0 stayed where the potentials put them, and those tagged 2 moved as one body. A threshold shift is the vacuum step of a blank, which is the same stack with a layer of HfO₂, less this stack's. The learned potential is poor for open 4f shells, so it melted Y in place of Gd, and only the DFT relaxation tells the two apart. There Gd is trivalent, with its 4f electrons held in the core, so their levels are left out of the gap. Our DFT code has no PAW file of Eu, Gd or Yb with 4f in the core, so VASP calculated these cells. The undoped ones are our DFT code's.", "check_against_measurements": "This method missed its check: for six elements, differences between mean shifts were 0.32 V off, where 0.25 was allowed and predicting no change gives 0.44. That supports a large change's direction, and not its size. The other quantities are unchecked. No measured shift was compared for Ce. Measured with Gd alone, in other stacks: about −0.35 V from a cap of unknown dose, though +0.11 V without the gate's silicon overlayer (Caraveo-Frescas et al., Applied Physics Letters, 2012).", "limits": "There is no silicon channel, gate metal or fixed charge, and the layer was put at the interface by hand. The potentials have no explicit long-range electrostatics. PET-MAD's energies favour large dipoles more than r²SCAN's do, so it probably exaggerates differences between layers. The slab's free faces can set its gap. The melt's height is fixed by an assumed volume for each oxide, which the added thickness mostly repeats.", "note": "This is one small glass. Its step scatters from glass to glass by 0.6 to 1.2 V, depending on the layer, so only the mean of many is a prediction. A state's shares are of its weight inside VASP's PAW spheres, and another division would give other shares.", "zero_of_the_shifts": "The blank only adds HfO₂ to HfO₂, which should shift nothing, yet its vacuum step lies 0.26 ± 0.05 V from that of the stack with no layer, for an unknown cause. So the zero of these shifts is unsure by about that much, and those from the blank were mostly more negative than the measured ones.", "threshold_shift_of_all_cells_V": {"mean": -0.372, "standard_error": 0.061, "cells": 125, "mean_from_the_stack_with_no_layer": -0.116}, "r2SCAN": {"vacuum_step_hafnia_less_silica_eV": -1.19, "slab_gap_eV": 1.166, "highest_filled_state_shares": {"O": 0.91, "Si": 0.0, "Hf": 0.05, "Gd": 0.04, "Ce": 0.0}, "lowest_empty_state_shares": {"O": 0.01, "Si": 0.0, "Hf": 0.0, "Gd": 0.0, "Ce": 0.99}, "threshold_shift_V": -0.485, "largest_force_left_eV_per_angstrom": 0.232, "dopants": {"Ce": {"effective_coordination_number": 5.31, "oxygen_bond_angstrom": 2.265, "share_of_its_oxygens_on_Si": 0.5, "share_of_its_oxygens_on_Hf": 0.44}, "Gd": {"effective_coordination_number": 5.59, "oxygen_bond_angstrom": 2.308, "share_of_its_oxygens_on_Si": 0.35, "share_of_its_oxygens_on_Hf": 0.6}}, "Si_O_Si_bridges": 42, "oxygens_on_one_Si": 12, "O_O_bonds": 0}, "structure_from_the_learned_potentials": {"cell_angstrom": [10.5, 10.5, 30.0], "elements": "O O O Si O O O Si Si Si O O O O Si O O O O O O O O O O Si Si O O O Si Si O Si O O Si O O O Si Si Si O Si O O Si O O O O O O O O Si O Si O O Si Si O Si O Si Si O Si O O O Hf O O Hf O O Hf O O O Hf O O Hf Hf Hf O O Hf Hf O O O Hf Hf O O O O O O O Hf O Hf Hf Hf O O O O O O O Hf O O Hf O O Hf O Hf O O O Hf Hf O Hf O O O O O O O O Hf Hf O O O O O O O Gd O Ce O O O Gd Ce O Ce Ce Gd Gd O O O", "tags": "1001110110101101100000101001101011100010000010100111001000101100001101112212211111121222211122112122221221111212122211112211211111112121122221211111111111111111111111", "positions_angstrom": [[5.452, 10.215, 12.085], [8.244, 7.063, 5.376], [1.873, 1.411, 7.195], [2.499, 4.076, 15.872], [1.928, 5.586, 15.705], [2.325, 6.802, 10.482], [1.326, 9.439, 7.464], [6.543, 6.228, 10.771], [10.293, 2.786, 9.794], [7.905, 9.722, 8.672], [5.554, 3.527, 13.22], [9.821, 8.393, 6.654], [7.93, 9.694, 12.358], [0.662, 8.542, 11.748], [4.308, 3.884, 6.585], [9.901, 3.742, 12.978], [6.023, 3.387, 10.394], [9.495, 9.501, 9.001], [7.973, 9.884, 5.461], [5.726, 4.216, 5.861], [7.394, 2.097, 5.729], [3.8, 10.243, 7.69], [4.178, 4.614, 18.572], [7.485, 3.846, 7.778], [7.552, 6.035, 9.516], [7.238, 3.66, 6.165], [0.405, 1.994, 6.945], [1.398, 2.735, 10.066], [7.642, 2.467, 12.327], [1.698, 5.361, 7.931], [3.815, 10.386, 12.326], [2.68, 9.256, 8.312], [3.547, 3.764, 10.73], [2.088, 8.352, 11.047], [9.726, 1.893, 11.009], [7.784, 0.582, 7.791], [1.443, 4.853, 6.401], [3.001, 4.612, 5.89], [7.033, 5.191, 11.934], [8.394, 4.509, 5.386], [8.338, 4.94, 8.636], [3.43, 1.327, 7.585], [1.965, 6.646, 8.871], [0.536, 7.417, 8.928], [6.686, 9.327, 11.425], [4.382, 4.26, 8.189], [9.419, 4.173, 9.639], [0.031, 8.687, 8.057], [7.431, 8.528, 7.633], [2.288, 9.489, 9.86], [4.123, 3.949, 15.797], [3.24, 8.881, 12.072], [0.649, 3.451, 6.308], [0.347, 5.81, 5.598], [6.921, 9.835, 9.914], [4.195, 2.248, 6.498], [9.213, 5.822, 5.913], [9.158, 5.789, 7.54], [6.533, 3.612, 11.948], [9.852, 1.128, 6.065], [5.085, 5.807, 10.199], [2.92, 2.311, 10.386], [8.248, 0.815, 6.237], [3.086, 7.684, 8.252], [8.273, 8.459, 6.218], [10.147, 2.132, 8.34], [3.954, 10.247, 15.357], [4.759, 4.272, 9.781], [3.798, 1.894, 9.057], [9.296, 2.362, 12.512], [2.123, 3.186, 17.236], [6.459, 7.723, 11.357], [9.102, 1.11, 22.348], [5.178, 9.947, 23.049], [8.06, 9.853, 19.82], [3.904, 2.804, 24.246], [5.377, 6.268, 22.736], [0.248, 9.781, 20.32], [7.091, 7.037, 21.661], [8.219, 7.337, 15.873], [8.44, 8.287, 17.72], [1.234, 5.133, 18.886], [7.678, 5.69, 19.264], [2.797, 7.83, 23.993], [9.485, 1.113, 13.57], [1.01, 4.48, 22.553], [5.271, 2.734, 22.706], [7.731, 1.068, 23.884], [0.34, 6.476, 22.536], [3.516, 0.269, 13.849], [8.036, 2.154, 19.471], [3.053, 5.028, 20.133], [2.557, 4.483, 23.855], [3.358, 9.785, 24.441], [8.79, 3.868, 22.07], [4.763, 6.173, 20.658], [10.439, 2.678, 22.813], [0.716, 3.079, 19.007], [5.977, 8.216, 23.538], [6.826, 6.055, 24.233], [3.764, 4.387, 22.21], [6.292, 4.453, 22.329], [9.268, 0.7, 17.058], [8.691, 9.588, 23.846], [1.103, 8.425, 23.083], [1.405, 8.032, 19.635], [6.663, 3.974, 17.317], [7.947, 2.332, 17.35], [9.775, 5.591, 18.481], [7.952, 7.689, 23.407], [9.903, 7.234, 19.604], [9.1, 2.737, 24.366], [0.767, 8.725, 17.819], [1.426, 2.813, 24.418], [1.528, 6.239, 24.297], [1.081, 0.821, 22.878], [2.722, 9.381, 20.407], [2.319, 0.908, 20.26], [5.861, 2.757, 20.572], [8.285, 9.083, 14.883], [10.189, 9.918, 22.284], [3.831, 7.857, 22.334], [7.439, 2.371, 15.342], [7.859, 7.822, 19.95], [6.115, 0.124, 24.624], [4.402, 8.154, 20.274], [4.192, 0.909, 19.465], [5.574, 9.633, 21.02], [9.812, 3.371, 17.381], [9.613, 9.82, 18.406], [7.657, 3.881, 20.403], [3.144, 7.299, 18.859], [7.864, 4.381, 23.731], [0.856, 9.936, 15.116], [6.394, 1.006, 22.319], [9.376, 7.988, 21.907], [2.701, 3.007, 19.859], [6.625, 2.82, 24.214], [9.256, 6.113, 23.743], [3.781, 1.008, 22.37], [3.982, 6.096, 24.255], [6.289, 0.836, 19.908], [2.657, 1.204, 24.017], [1.731, 6.553, 21.043], [10.458, 7.353, 14.386], [6.038, 7.943, 19.076], [5.586, 10.376, 15.302], [1.203, 1.062, 18.51], [9.793, 6.211, 16.608], [3.455, 8.762, 15.658], [4.279, 2.506, 17.865], [6.373, 6.615, 16.174], [7.199, 0.532, 14.2], [1.491, 3.215, 14.873], [3.283, 0.875, 16.346], [9.616, 4.113, 19.814], [1.6, 7.818, 15.972], [1.04, 1.326, 16.075], [8.158, 5.508, 14.717], [10.045, 9.23, 13.417], [6.33, 4.457, 15.081], [10.354, 5.041, 14.627], [5.688, 5.998, 18.12], [6.265, 1.25, 17.926], [3.181, 1.127, 11.465], [0.642, 2.155, 20.855]]}, "structure_after_r2SCAN": {"cell_angstrom": [10.5, 10.5, 30.0], "elements": "O O O Si O O O Si Si Si O O O O Si O O O O O O O O O O Si Si O O O Si Si O Si O O Si O O O Si Si Si O Si O O Si O O O O O O O O Si O Si O O Si Si O Si O Si Si O Si O O O Hf O O Hf O O Hf O O O Hf O O Hf Hf Hf O O Hf Hf O O O Hf Hf O O O O O O O Hf O Hf Hf Hf O O O O O O O Hf O O Hf O O Hf O Hf O O O Hf Hf O Hf O O O O O O O O Hf Hf O O O O O O O Gd O Ce O O O Gd Ce O Ce Ce Gd Gd O O O", "tags": "1001110110101101100000101001101011100010000010100111001000101100001101112212211111121222211122112122221221111212122211112211211111112121122221211111111111111111111111", "positions_angstrom": [[5.503, 10.23, 12.155], [8.244, 7.063, 5.376], [1.873, 1.411, 7.195], [2.33, 4.099, 15.932], [1.76, 5.605, 15.762], [2.319, 6.806, 10.485], [1.326, 9.439, 7.464], [6.528, 6.232, 10.76], [10.26, 2.763, 9.81], [7.905, 9.722, 8.672], [5.44, 3.609, 13.214], [9.821, 8.393, 6.654], [7.958, 9.654, 12.375], [0.738, 8.579, 11.833], [4.308, 3.884, 6.585], [9.812, 3.726, 12.988], [5.96, 3.373, 10.421], [9.495, 9.501, 9.001], [7.973, 9.884, 5.461], [5.726, 4.216, 5.861], [7.394, 2.097, 5.729], [3.8, 10.243, 7.69], [3.833, 4.777, 18.586], [7.485, 3.846, 7.778], [7.537, 6.034, 9.506], [7.238, 3.66, 6.165], [0.405, 1.994, 6.945], [1.356, 2.638, 10.136], [7.532, 2.47, 12.386], [1.698, 5.361, 7.931], [3.854, 10.38, 12.34], [2.68, 9.256, 8.312], [3.481, 3.78, 10.704], [2.122, 8.358, 11.06], [9.614, 1.898, 11.011], [7.784, 0.582, 7.791], [1.443, 4.853, 6.401], [3.001, 4.612, 5.89], [7.018, 5.19, 11.916], [8.394, 4.509, 5.386], [8.338, 4.94, 8.636], [3.43, 1.327, 7.585], [1.965, 6.646, 8.871], [0.536, 7.417, 8.928], [6.706, 9.326, 11.442], [4.382, 4.26, 8.189], [9.424, 4.174, 9.633], [0.031, 8.687, 8.057], [7.431, 8.528, 7.633], [2.277, 9.49, 9.86], [3.954, 3.989, 15.838], [3.344, 8.869, 12.011], [0.649, 3.451, 6.308], [0.347, 5.81, 5.598], [6.937, 9.838, 9.932], [4.195, 2.248, 6.498], [9.213, 5.822, 5.913], [9.158, 5.789, 7.54], [6.46, 3.637, 11.971], [9.852, 1.128, 6.065], [5.064, 5.807, 10.201], [2.91, 2.292, 10.394], [8.248, 0.815, 6.237], [3.086, 7.684, 8.252], [8.273, 8.459, 6.218], [10.147, 2.132, 8.34], [3.862, 10.269, 15.413], [4.722, 4.273, 9.785], [3.798, 1.894, 9.057], [9.188, 2.356, 12.522], [1.935, 3.248, 17.308], [6.434, 7.727, 11.359], [8.782, 1.214, 22.342], [4.859, 10.05, 23.043], [7.731, 9.888, 19.834], [3.585, 2.908, 24.241], [5.058, 6.371, 22.73], [-0.12, 9.866, 20.319], [6.772, 7.111, 21.676], [8.038, 7.35, 15.875], [8.123, 8.307, 17.705], [0.935, 5.196, 18.936], [7.403, 5.774, 19.294], [2.478, 7.933, 23.987], [9.357, 1.113, 13.596], [0.69, 4.584, 22.548], [4.952, 2.838, 22.7], [7.412, 1.171, 23.878], [0.02, 6.58, 22.53], [3.488, 0.21, 13.862], [7.778, 2.192, 19.53], [2.739, 5.139, 20.172], [2.238, 4.586, 23.85], [3.039, 9.888, 24.436], [8.475, 3.958, 22.076], [4.418, 6.304, 20.661], [10.12, 2.782, 22.807], [0.466, 3.157, 19.055], [5.657, 8.319, 23.532], [6.507, 6.158, 24.228], [3.444, 4.491, 22.205], [5.972, 4.556, 22.323], [9.02, 0.74, 17.085], [8.372, 9.692, 23.841], [0.784, 8.528, 23.078], [1.076, 8.19, 19.682], [6.394, 3.965, 17.414], [7.717, 2.347, 17.431], [9.489, 5.65, 18.528], [7.633, 7.792, 23.402], [9.606, 7.324, 19.603], [8.781, 2.841, 24.36], [0.453, 8.864, 17.855], [1.107, 2.916, 24.412], [1.208, 6.342, 24.291], [0.762, 0.925, 22.872], [2.397, 9.515, 20.46], [2.129, 1.039, 20.342], [5.581, 2.845, 20.538], [8.163, 9.112, 14.903], [9.869, 10.021, 22.279], [3.512, 7.961, 22.329], [7.232, 2.382, 15.408], [7.554, 7.86, 19.999], [5.796, 0.228, 24.618], [4.073, 8.275, 20.264], [3.958, 0.977, 19.528], [5.27, 9.708, 21.047], [9.563, 3.427, 17.428], [9.248, 9.834, 18.418], [7.372, 3.948, 20.406], [2.789, 7.493, 18.836], [7.544, 4.484, 23.726], [0.744, 9.962, 15.182], [6.075, 1.109, 22.314], [9.048, 8.089, 21.906], [2.453, 3.121, 19.932], [6.306, 2.923, 24.208], [8.937, 6.217, 23.738], [3.462, 1.111, 22.364], [3.663, 6.199, 24.249], [6.041, 0.875, 19.957], [2.337, 1.307, 24.011], [1.414, 6.677, 21.048], [10.324, 7.379, 14.434], [5.74, 8.028, 19.12], [5.504, 10.364, 15.372], [1.04, 1.178, 18.549], [9.59, 6.273, 16.661], [3.333, 8.809, 15.797], [4.136, 2.636, 17.979], [6.2, 6.613, 16.13], [7.115, 0.53, 14.258], [1.337, 3.196, 14.956], [3.168, 0.938, 16.344], [9.317, 4.164, 19.824], [1.454, 7.841, 16.13], [0.936, 1.332, 16.222], [7.997, 5.508, 14.758], [10.012, 9.248, 13.458], [6.139, 4.454, 15.132], [10.205, 5.041, 14.674], [5.402, 6.107, 18.107], [6.067, 1.236, 17.977], [3.239, 1.126, 11.48], [0.383, 2.254, 20.874]]}, "run_times": ["melt and quench of 2 cells with the learned potential PET-MAD, 64 runs (166 atoms): 2,301 to 6,951 s each on 4 vCPUs (AMD EPYC, Intel Xeon).", "r²SCAN relaxation in VASP, 128 runs (166 atoms): 1,410 to 22,341 s each on 16 vCPUs (AMD EPYC, Intel Xeon).", "HSE06 single point in VASP, 4 runs (166 atoms): 1,555 to 2,785 s each on 16 vCPUs (AMD EPYC, Intel Xeon)."]}